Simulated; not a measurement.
{"material": "amorphous SiO₂/largely crystalline HfO₂ with an oxide layer of 50% Ce and 50% Ga", "family": "dipole layers between amorphous silica and largely crystalline hafnia", "design": {"dopant": "Ce", "codopant": "Ga", "share": 50}, "added_cations_1e14_per_cm2": {"Ce": 3.63, "Ga": 3.63}, "method": "Learned potentials made this structure. NEP89 quenched the two films, and PET-MAD relaxed them, and then, with every mass set to 25 u, melted the middle of the stack at 5000 K, held it at 3200 K for 4.5 ps, cooled it to 1400 K in 9 ps and then to 100 K, and relaxed it. r²SCAN at 500 eV (PAW, Γ point, dipole correction) then relaxed it for up to 12 steps, towards 0.12 eV/Å. Atoms tagged 0 stayed where the potentials put them, and those tagged 2 moved as one body. The undoped stacks' and crystalline oxides' values were calculated beforehand in the DFT code, with the same PAW files. A threshold shift is the vacuum step of a blank, which is the same stack with a layer of HfO₂, less this stack's.", "check_against_measurements": "This method missed its check: for six elements, differences between mean shifts were 0.32 V off, where 0.25 was allowed and predicting no change gives 0.44. That supports a large change's direction, and not its size. The other quantities are unchecked. No measured shift was compared for Ce. No measured shift was compared for Ga.", "limits": "There is no silicon channel, gate metal or fixed charge, and the layer was put at the interface by hand. The potentials have no explicit long-range electrostatics. PET-MAD's energies favour large dipoles more than r²SCAN's do, so it probably exaggerates differences between layers. The slab's free faces can set its gap. The melt's height is fixed by an assumed volume for each oxide, which the added thickness mostly repeats.", "note": "This is one small glass. Its step scatters from glass to glass by 0.6 to 1.2 V, depending on the layer, so only the mean of many is a prediction. A state's shares are as the DFT code divides it among the atoms, and another division would give other shares.", "zero_of_the_shifts": "The blank only adds HfO₂ to HfO₂, which should shift nothing, yet its vacuum step lies 0.26 ± 0.05 V from that of the stack with no layer, for an unknown cause. So the zero of these shifts is unsure by about that much, and those from the blank were mostly more negative than the measured ones. This layer's mean shift is negative from the blank and positive from the stack with no layer, so the calculation doesn't show which way it moves a threshold.", "threshold_shift_of_all_cells_V": {"mean": -0.253, "standard_error": 0.059, "cells": 126, "mean_from_the_stack_with_no_layer": 0.024}, "r2SCAN": {"vacuum_step_hafnia_less_silica_eV": -1.97, "slab_gap_eV": 1.31, "highest_filled_state_shares": {"O": 0.94, "Si": 0.03, "Hf": 0.0, "Ce": 0.02, "Ga": 0.01}, "lowest_empty_state_shares": {"O": 0.03, "Si": 0.0, "Hf": 0.0, "Ce": 0.97, "Ga": 0.0}, "threshold_shift_V": 0.954, "largest_force_left_eV_per_angstrom": 0.091, "dopants": {"Ce": {"effective_coordination_number": 4.8, "oxygen_bond_angstrom": 2.215, "share_of_its_oxygens_on_Si": 0.35, "share_of_its_oxygens_on_Hf": 0.5}, "Ga": {"effective_coordination_number": 3.85, "oxygen_bond_angstrom": 1.843, "share_of_its_oxygens_on_Si": 0.57, "share_of_its_oxygens_on_Hf": 0.21}}, "Si_O_Si_bridges": 42, "oxygens_on_one_Si": 12, "O_O_bonds": 0}, "structure_from_the_learned_potentials": {"cell_angstrom": [10.5, 10.5, 29.0], "elements": "O Si O O O Si Si Si Si O O Si O O O O Si O O O O O O Si O Si O O O O O Si O O O O Si O O Si O O Si O Si Si O O O Si Si Si Si O Si Si O Si O O O Si Si O O O O O O O O O O Hf O O O Hf Hf Hf O O O Hf O O O O Hf Hf Hf Hf O Hf Hf O O O O O Hf Hf O O O Hf Hf Hf O O O O O O O Hf O O O O O O O Hf O O Hf Hf Hf O O Hf O O O O Hf O O O O O O Hf O Ce O O Ce Ce Ce O O O Ga O O Ga O O O O O Ga O Ga", "tags": "1001110111111100000110001101011101111010101110000101000111010000011100012222111221212111111121221122212122212222111211122112121221112211221122121111111111111111111111", "positions_angstrom": [[7.47, 8.514, 11.057], [4.524, 10.298, 5.914], [1.972, 4.996, 6.46], [6.739, 9.646, 13.392], [4.352, 5.202, 10.985], [4.304, 2.311, 12.022], [3.104, 3.962, 7.03], [6.191, 7.771, 10.433], [7.965, 8.975, 12.521], [2.259, 7.059, 11.975], [5.249, 7.425, 11.738], [1.767, 10.125, 10.675], [1.918, 9.837, 12.23], [6.247, 5.285, 12.906], [4.598, 0.019, 7.552], [3.506, 0.895, 5.251], [0.924, 6.164, 6.925], [7.426, 4.479, 6.307], [9.435, 8.549, 8.624], [7.12, 7.001, 17.914], [1.124, 8.89, 9.852], [1.912, 10.171, 6.856], [0.801, 6.593, 8.494], [9.848, 1.529, 6.258], [5.394, 8.872, 9.543], [1.086, 6.032, 11.568], [3.828, 8.836, 5.69], [9.263, 9.916, 12.202], [4.62, 3.964, 6.363], [3.574, 2.943, 13.345], [6.786, 6.464, 9.63], [0.124, 7.723, 9.438], [3.237, 8.404, 8.208], [7.241, 9.556, 18.189], [7.996, 3.568, 13.544], [3.94, 5.858, 13.688], [8.997, 2.207, 13.653], [7.57, 10.186, 7.507], [0.464, 5.391, 12.944], [2.565, 8.672, 6.734], [0.618, 0.802, 10.658], [9.697, 3.078, 6.665], [0.57, 5.924, 14.474], [7.584, 4.282, 10.878], [6.946, 3.943, 12.31], [2.15, 1.126, 6.134], [9.974, 0.565, 7.571], [9.91, 5.659, 6.541], [6.497, 2.114, 6.894], [3.227, 4.359, 10.145], [7.138, 0.727, 6.324], [9.58, 0.635, 11.161], [8.919, 4.444, 7.013], [8.658, 4.427, 8.631], [4.135, 9.626, 8.837], [7.277, 4.901, 9.422], [5.869, 2.787, 12.089], [4.821, 5.972, 12.348], [6.092, 4.233, 8.509], [3.148, 10.441, 9.837], [2.488, 2.455, 7.03], [8.942, 10.105, 8.389], [6.124, 3.7, 6.966], [1.508, 7.546, 6.251], [8.492, 1.073, 5.479], [10.358, 6.817, 10.778], [8.701, 0.358, 9.818], [1.76, 4.859, 10.65], [3.309, 4.565, 8.495], [6.03, 0.002, 5.378], [0.724, 1.404, 5.401], [3.554, 2.836, 10.65], [3.657, 2.833, 21.931], [5.407, 3.949, 22.213], [0.16, 5.36, 21.731], [5.4, 5.32, 23.682], [0.202, 6.985, 18.058], [7.164, 0.438, 19.627], [3.663, 5.606, 19.597], [7.16, 1.366, 23.322], [7.157, 0.11, 21.74], [5.446, 1.547, 19.848], [1.906, 0.07, 23.694], [5.43, 3.015, 18.272], [7.154, 8.084, 21.923], [5.196, 0.78, 14.951], [1.887, 1.493, 19.634], [2.172, 2.621, 16.214], [8.956, 8.238, 18.325], [3.696, 0.405, 19.619], [0.15, 5.583, 19.614], [1.855, 8.144, 18.557], [3.645, 5.36, 21.731], [7.153, 5.682, 19.616], [8.91, 3.948, 22.215], [8.903, 5.323, 23.682], [8.944, 1.504, 19.733], [1.692, 5.234, 15.361], [8.912, 0.071, 23.692], [5.407, 0.071, 23.695], [5.404, 9.201, 22.222], [1.934, 3.002, 18.258], [3.654, 0.109, 21.738], [5.416, 6.736, 19.83], [0.159, 2.833, 21.933], [3.65, 6.611, 23.316], [1.907, 3.951, 22.219], [0.152, 0.339, 19.576], [0.158, 0.111, 21.734], [0.153, 8.085, 21.926], [5.411, 2.513, 23.742], [1.899, 7.764, 23.746], [8.912, 4.212, 20.047], [5.342, 9.48, 19.971], [3.868, 1.65, 17.932], [3.658, 1.364, 23.322], [7.206, 4.3, 18.13], [1.9, 9.474, 20.129], [8.89, 6.749, 19.79], [1.91, 2.513, 23.749], [5.405, 7.761, 23.744], [7.109, 1.712, 17.88], [1.446, 0.01, 15.644], [7.152, 6.614, 23.311], [1.902, 6.725, 19.965], [7.15, 5.359, 21.727], [8.938, 2.997, 18.299], [8.905, 9.201, 22.218], [0.159, 1.362, 23.322], [0.056, 1.677, 17.678], [3.67, 9.091, 14.158], [5.405, 8.215, 18.297], [7.161, 2.834, 21.928], [8.9, 7.763, 23.743], [8.732, 3.446, 16.285], [3.405, 9.568, 18.09], [1.903, 9.201, 22.219], [3.652, 8.084, 21.932], [3.617, 7.075, 18.08], [5.383, 4.205, 19.992], [1.904, 5.321, 23.693], [8.908, 2.514, 23.749], [8.939, 9.469, 20.064], [0.153, 6.615, 23.316], [5.568, 3.851, 16.136], [7.079, 10.41, 15.888], [10.433, 2.432, 14.335], [0.86, 7.616, 14.407], [7.478, 4.816, 15.766], [3.461, 0.049, 16.003], [3.506, 4.163, 15.054], [8.791, 8.798, 16.254], [3.619, 4.236, 18.042], [8.493, 7.777, 13.436], [4.977, 10.161, 13.35], [9.593, 6.013, 15.21], [1.958, 4.212, 20.049], [9.514, 7.897, 14.894], [4.392, 0.715, 12.044], [8.245, 1.12, 14.608], [0.212, 9.45, 18.18], [9.114, 1.916, 12.046], [5.408, 9.13, 16.45], [2.229, 8.382, 13.228], [0.205, 4.153, 18.179], [0.608, 1.638, 15.812]]}, "structure_after_r2SCAN": {"cell_angstrom": [10.5, 10.5, 29.0], "elements": "O Si O O O Si Si Si Si O O Si O O O O Si O O O O O O Si O Si O O O O O Si O O O O Si O O Si O O Si O Si Si O O O Si Si Si Si O Si Si O Si O O O Si Si O O O O O O O O O O Hf O O O Hf Hf Hf O O O Hf O O O O Hf Hf Hf Hf O Hf Hf O O O O O Hf Hf O O O Hf Hf Hf O O O O O O O Hf O O O O O O O Hf O O Hf Hf Hf O O Hf O O O O Hf O O O O O O Hf O Ce O O Ce Ce Ce O O O Ga O O Ga O O O O O Ga O Ga", "tags": "1001110111111100000110001101011101111010101110000101000111010000011100012222111221212111111121221122212122212222111211122112121221112211221122121111111111111111111111", "positions_angstrom": [[7.586, 8.544, 10.891], [4.524, 10.298, 5.914], [1.972, 4.996, 6.46], [6.919, 9.71, 13.215], [4.403, 5.223, 10.94], [4.422, 2.315, 11.892], [3.104, 3.962, 7.03], [6.278, 7.802, 10.324], [8.11, 9.002, 12.337], [2.352, 7.143, 11.796], [5.429, 7.415, 11.68], [1.772, 10.175, 10.604], [1.906, 9.919, 12.17], [6.184, 5.215, 12.963], [4.598, 0.019, 7.552], [3.506, 0.895, 5.251], [0.924, 6.164, 6.925], [7.426, 4.479, 6.307], [9.435, 8.549, 8.624], [7.308, 7.151, 17.528], [1.12, 8.927, 9.816], [1.912, 10.171, 6.856], [0.801, 6.593, 8.494], [9.848, 1.529, 6.258], [5.405, 8.908, 9.54], [1.175, 6.08, 11.503], [3.828, 8.836, 5.69], [9.393, 9.973, 12.089], [4.62, 3.964, 6.363], [3.712, 2.988, 13.203], [6.812, 6.536, 9.445], [0.136, 7.74, 9.424], [3.237, 8.404, 8.208], [7.422, 9.71, 17.85], [8.112, 3.672, 13.396], [3.929, 6.047, 13.588], [9.176, 2.364, 13.461], [7.57, 10.186, 7.507], [0.644, 5.45, 12.92], [2.565, 8.672, 6.734], [0.664, 0.877, 10.524], [9.697, 3.078, 6.665], [0.748, 6.009, 14.434], [7.587, 4.499, 10.862], [6.978, 3.984, 12.232], [2.15, 1.126, 6.134], [9.974, 0.565, 7.571], [9.91, 5.659, 6.541], [6.497, 2.114, 6.894], [3.267, 4.367, 10.116], [7.138, 0.727, 6.324], [9.643, 0.712, 11.046], [8.919, 4.444, 7.013], [8.658, 4.427, 8.631], [4.135, 9.626, 8.837], [7.279, 4.961, 9.353], [6.0, 2.766, 11.946], [4.862, 6.018, 12.279], [6.092, 4.233, 8.509], [3.156, 10.472, 9.796], [2.488, 2.455, 7.03], [8.942, 10.105, 8.389], [6.124, 3.7, 6.966], [1.508, 7.546, 6.251], [8.492, 1.073, 5.479], [10.397, 6.836, 10.776], [8.685, 0.402, 9.782], [1.81, 4.855, 10.642], [3.309, 4.565, 8.495], [6.03, 0.002, 5.378], [0.724, 1.404, 5.401], [3.638, 2.843, 10.556], [3.859, 3.028, 21.548], [5.609, 4.144, 21.829], [0.362, 5.554, 21.348], [5.602, 5.515, 23.298], [0.396, 7.161, 17.698], [7.361, 0.618, 19.268], [3.858, 5.78, 19.211], [7.362, 1.561, 22.939], [7.359, 0.304, 21.357], [5.648, 1.729, 19.506], [2.108, 0.265, 23.311], [5.632, 3.17, 17.919], [7.356, 8.278, 21.54], [5.386, 0.927, 14.664], [2.09, 1.671, 19.241], [2.375, 2.659, 15.882], [9.158, 8.418, 17.973], [3.901, 0.573, 19.24], [0.342, 5.77, 19.238], [2.055, 8.318, 18.189], [3.847, 5.555, 21.348], [7.348, 5.861, 19.245], [9.112, 4.143, 21.832], [9.106, 5.518, 23.299], [9.135, 1.69, 19.379], [1.833, 5.304, 15.349], [9.114, 0.265, 23.309], [5.609, 0.266, 23.312], [5.606, 9.396, 21.839], [2.101, 3.18, 17.901], [3.856, 0.304, 21.355], [5.611, 6.916, 19.466], [0.361, 3.028, 21.55], [3.852, 6.806, 22.933], [2.109, 4.145, 21.836], [0.345, 0.518, 19.207], [0.361, 0.306, 21.351], [0.355, 8.28, 21.543], [5.613, 2.708, 23.359], [2.101, 7.958, 23.363], [9.105, 4.406, 19.672], [5.528, 9.662, 19.595], [4.116, 1.79, 17.549], [3.86, 1.559, 22.939], [7.406, 4.472, 17.77], [2.106, 9.659, 19.748], [9.08, 6.936, 19.423], [2.112, 2.708, 23.366], [5.607, 7.956, 23.361], [7.304, 1.869, 17.522], [1.579, 0.106, 15.307], [7.354, 6.808, 22.928], [2.103, 6.906, 19.59], [7.352, 5.554, 21.344], [9.121, 3.169, 17.945], [9.107, 9.396, 21.835], [0.361, 1.557, 22.939], [0.224, 1.84, 17.33], [3.842, 9.16, 13.951], [5.605, 8.375, 17.935], [7.363, 3.029, 21.545], [9.102, 7.958, 23.36], [8.901, 3.617, 15.94], [3.584, 9.738, 17.71], [2.105, 9.396, 21.836], [3.854, 8.279, 21.549], [3.817, 7.236, 17.705], [5.572, 4.394, 19.609], [2.106, 5.516, 23.31], [9.11, 2.709, 23.366], [9.141, 9.662, 19.689], [0.355, 6.81, 22.933], [5.763, 3.964, 15.846], [7.245, 10.557, 15.614], [10.643, 2.646, 14.047], [1.053, 7.69, 14.3], [7.639, 5.022, 15.465], [3.591, 0.259, 15.669], [3.676, 4.279, 14.879], [8.971, 8.976, 15.934], [3.796, 4.387, 17.649], [8.623, 7.773, 13.226], [5.164, 10.19, 13.155], [9.743, 6.153, 15.099], [2.16, 4.395, 19.665], [9.703, 8.021, 14.626], [4.495, 0.722, 11.884], [8.545, 1.222, 14.42], [0.409, 9.626, 17.82], [9.186, 2.023, 11.873], [5.6, 9.248, 16.095], [2.379, 8.447, 13.07], [0.388, 4.318, 17.824], [0.758, 1.738, 15.481]]}, "run_times": ["melt and quench of 2 cells with the learned potential PET-MAD, 64 runs (166 atoms): 2,570 to 5,156 s each on 4 vCPUs (AMD EPYC, Intel Xeon).", "r²SCAN relaxation, 128 runs (166 atoms): 388 to 4,850 s each on 16 vCPUs (AMD EPYC, Intel Xeon).", "HSE06 single point, 4 runs (166 atoms): 879 to 1,239 s each on 16 vCPUs (AMD EPYC, Intel Xeon)."]}